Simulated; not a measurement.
{"formula": "Cs4PoO5", "space_group": "I4", "property": "refractive index and optical absorption", "method": {"name": "r²SCAN by independent particles, moved to HSE06's gap, without excitons, local fields, phonons or spin–orbit coupling", "program": "dft", "known_error": "In our tests on 54 crystals with direct gaps over 1.2 eV, it missed the refractive index measured below the gap by 3% on average, while Abbe numbers were about a quarter too high, and absorption near the edge was often only half the measured."}, "notes": ["If p, d or f levels of Po form a band edge, spin–orbit coupling mixes them, which can brighten a weak or forbidden transition, though not one that parity forbids, and can shrink the spread between polarisations.", "The onsets share the error of HSE06's gap. In our tests on 150 semiconductors to which it gave 1 to 4 eV, HSE06 missed the measured gap by 0.3 eV on average, and was up to about 1 eV too narrow in ionic ones.", "The remaining notes are on the crystal's structure and ground state.", "Nearly all the compounds of Po from which the hull is built are copies of like elements' compounds, so a missing competing phase is likelier than usual."], "caution": "The crystal's structure or ground state is in some doubt; see the notes after the results.", "structure": {"cell": {"a": 8.956, "c": 6.158}, "sites": [["Cs", "8c", 0.0945, 0.3004, 0], ["Po", "2a", 0, 0, 0.4679], ["O", "2a", 0, 0, 0.1473], ["O", "8c", 0.0746, 0.211, 0.5268]], "relaxed_in": "r²SCAN", "starting_structure": "a guess, made by putting other elements into another crystal's structure, with its cell estimated from like compounds, by learned potentials and a fit to DFT's volumes"}, "values": {"refractive_index_at_long_wavelengths": 1.82, "electronic_permittivity": 3.31, "refractive_index_at_589_nm": 1.88, "refractive_index_at_589_nm_by_polarisation": {"across c": 1.92, "along c": 1.78}, "birefringence_at_long_wavelengths": 0.108, "birefringence_at_589_nm": 0.139, "abbe_number": null, "onset_of_direct_absorption_at_1_per_μm_eV": 3.03, "onset_above_band_gap_eV": 0.3, "onset_of_direct_absorption_at_10_per_μm_eV": 3.46, "direct_absorption_at_589_nm_per_μm": 0, "efficiency_of_an_ideal_solar_cell_0.5_μm_thick_by_direct_absorption_percent": 4.0}, "ground_state": {"method": "r²SCAN", "program": "dft", "energy_above_hull_meV_per_atom": 0, "magnetic_order": "none"}, "notes_on_the_results": {"notes": ["Every transition is moved up by 1.10 eV, which makes the least direct gap 2.74 eV, as in HSE06. That is also its band gap.", "The transition across r²SCAN's least direct gap, at Γ, is forbidden or nearly so: its Kane energy 2|p|²/m is under 0.01 eV. No transition at that point up to 3.0 eV higher has a mean Kane energy of 1 eV.", "Some polarisation reaches 1 per μm at 3.02 eV, and at 3.75 eV all of them do, a spread of 0.73 eV. By axis, it is first reached at 3.02 eV across c and 3.75 eV along c.", "Up to 10 eV, the mean ε₂, smoothed by 0.1 eV, has peaks of 1.9 at 3.7 eV, 6.8 at 6.9 eV, 2.5 at 8.4 eV and 2.7 at 9.3 eV.", "The mean index rises by 0.0579 from 656 to 486 nm, for an Abbe number of 15.2, which doesn't count, since the crystal absorbs at or near those wavelengths.", "Sunlight (AM1.5G) offers 3.6 mA/cm² above the band gap of 2.74 eV, of which a film 500 nm thick on a mirror, with no reflection at its front, absorbs 1.8. With only the radiative loss of a perfect absorber with that gap, a film's efficiency would be 4.0%.", "The remaining notes are on the crystal's structure and ground state.", "Spin–orbit coupling narrows the gap in r²SCAN little, if at all. In our tests on such compounds of Pb, Bi or Po, that gap was typically 20 to 30% narrower than HSE06's, which may itself be too wide."]}, "run_times": {"this_property": ["HSE06 single point with band energies (10 atoms, 45 k-points, bands at 5 k-points): 43 s on 16 vCPUs (Intel Xeon).", "r²SCAN single point with independent-particle optics, 2 runs (10 atoms, 96 k-points): 16 s (1 k-point for the optics, 18 empty bands) and 3.9 min (46 empty bands, k·p interpolation between the k-points) on 4 vCPUs (Intel Xeon).", "Together these used 28 vCPU-minutes."]}}